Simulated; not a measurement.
{"material": "amorphous SiO₂/largely crystalline HfO₂ with an oxide layer of Li, at 3.6×10¹⁴ cations/cm²", "family": "thinner and thicker dipole layers between amorphous silica and largely crystalline hafnia", "design": {"dopant": "Li", "codopant": null, "share": 50, "cations": 4}, "added_cations_1e14_per_cm2": {"Li": 3.63}, "method": "Learned potentials made this structure. NEP89 quenched the two films, and PET-MAD relaxed them, and then, with every mass set to 25 u, melted the middle of the stack at 5000 K, held it at 3200 K for 4.5 ps, cooled it to 1400 K in 9 ps and then to 100 K, and relaxed it. r²SCAN at 500 eV (PAW, Γ point, dipole correction) then relaxed it for up to 12 steps, towards 0.12 eV/Å. Atoms tagged 0 stayed where the potentials put them, and those tagged 2 moved as one body. The undoped stacks' and crystalline oxides' values were calculated beforehand in the DFT code, with the same PAW files. A threshold shift is the vacuum step of a blank, which is the same stack with a layer of HfO₂, less this stack's. The blank's layer has as many cations as this one. What HSE06 adds to the blank is taken from a blank with eight. No cell was tested for whether bonds still join the silica to the hafnia.", "check_against_measurements": "At this dose the method failed its check. With La, Al and Y, mean shifts from the blank were 0.165 V off, where predicting no shift gives 0.166, though the three came out in the measured order. From the stack with no layer, which wasn't the check's zero, they were 0.05 V off. The measured values were interpolated or scaled from other doses, and the other elements and quantities are unchecked at this one. No measured shift was compared for Li.", "limits": "There is no silicon channel, gate metal or fixed charge, and the layer was put at the interface by hand. The potentials have no explicit long-range electrostatics. PET-MAD's energies favour large dipoles more than r²SCAN's do, so it probably exaggerates differences between layers. The slab's free faces can set its gap. The melt's height is fixed by an assumed volume for each oxide, which the added thickness mostly repeats.", "note": "This is one small glass. Its step scatters from glass to glass by 0.6 to 1.2 V, depending on the layer, so only the mean of many is a prediction. A state's shares are as the DFT code divides it among the atoms, and another division would give other shares.", "zero_of_the_shifts": "The blank only adds HfO₂ to HfO₂, which should shift nothing, yet its vacuum step lies 0.21 ± 0.05 V from that of the stack with no layer, for an unknown cause. So the zero of these shifts is unsure by about that much, and those from the blank were mostly more negative than the measured ones.", "threshold_shift_of_all_cells_V": {"mean": -0.721, "standard_error": 0.085, "cells": 127, "mean_from_the_stack_with_no_layer": -0.509}, "r2SCAN": {"vacuum_step_hafnia_less_silica_eV": -3.044, "slab_gap_eV": 1.65, "highest_filled_state_shares": {"O": 0.93, "Si": 0.04, "Hf": 0.0, "Li": 0.02}, "lowest_empty_state_shares": {"O": 0.4, "Si": 0.0, "Hf": 0.6, "Li": 0.0}, "threshold_shift_V": 1.206, "largest_force_left_eV_per_angstrom": 0.089, "dopants": {"Li": {"effective_coordination_number": 2.66, "oxygen_bond_angstrom": 1.94, "share_of_its_oxygens_on_Si": 0.9, "share_of_its_oxygens_on_Hf": 0.6}}, "Si_O_Si_bridges": 41, "oxygens_on_one_Si": 14, "O_O_bonds": 0}, "structure_from_the_learned_potentials": {"cell_angstrom": [10.5, 10.5, 27.0], "elements": "O Si Si O O Si Si O O Si O O O O O O Si Si O O O O O Si O O O O O Si O O Si Si Si O O O O O Si O Si O O Si O Si O O O O O O Si Si Si O Si O Si O O O O O Si Si Si O O O O O O O Hf O O Hf Hf O Hf O Hf O O Hf O O O Hf O O Hf O Hf O O Hf O O O O Hf O O O Hf Hf O O O Hf O Hf O Hf O O O Hf O Hf O Hf O O O Hf O O Hf O O Hf O Hf O O O Hf O O Li Li Li Li O O", "tags": "011101101001001000001100111100000101100011010011010001100011010011011000122121121211212112122221111211222212211222212111211221121211122122112122111111", "positions_angstrom": [[3.617, 1.126, 7.345], [1.395, 1.138, 13.537], [8.742, 1.929, 13.112], [7.079, 0.395, 9.44], [2.63, 7.328, 5.519], [7.964, 6.882, 12.77], [3.31, 1.088, 11.233], [6.095, 4.151, 5.756], [1.576, 10.179, 14.28], [1.507, 3.139, 6.141], [9.418, 0.23, 5.972], [4.821, 7.664, 11.136], [2.141, 4.634, 5.902], [0.182, 6.115, 5.964], [6.504, 2.958, 10.069], [10.441, 2.784, 5.809], [6.279, 2.517, 5.946], [1.749, 6.162, 6.295], [7.219, 9.412, 6.824], [8.988, 1.961, 7.895], [8.302, 3.164, 12.149], [2.299, 2.327, 14.24], [2.459, 2.173, 5.245], [8.832, 9.543, 6.925], [8.622, 6.525, 14.251], [6.376, 6.627, 13.123], [8.784, 6.258, 11.474], [3.179, 8.268, 12.829], [9.32, 8.074, 6.529], [2.61, 7.685, 8.614], [4.846, 8.746, 6.286], [6.202, 2.205, 7.545], [6.778, 5.261, 6.746], [7.602, 9.707, 13.242], [9.443, 6.507, 6.9], [7.82, 0.662, 12.577], [3.82, 0.808, 16.036], [1.699, 2.822, 7.736], [9.465, 6.393, 8.532], [7.808, 2.2, 5.494], [3.432, 5.294, 15.766], [6.822, 6.352, 9.966], [3.26, 8.761, 6.062], [2.273, 8.177, 10.155], [5.09, 1.649, 5.229], [9.194, 1.832, 6.271], [2.822, 1.65, 9.801], [3.436, 8.572, 11.254], [9.324, 9.931, 8.424], [8.702, 4.34, 9.801], [3.969, 6.852, 8.928], [2.619, 8.9, 7.54], [6.53, 4.688, 8.246], [10.303, 1.518, 13.351], [8.132, 3.033, 10.53], [3.077, 2.262, 8.372], [6.088, 8.315, 7.192], [6.265, 6.781, 6.701], [8.45, 5.926, 9.874], [1.92, 0.941, 12.033], [3.602, 1.123, 5.714], [4.476, 1.894, 11.918], [8.343, 5.433, 6.402], [1.749, 6.509, 7.902], [8.132, 8.47, 12.363], [4.126, 5.988, 17.113], [5.746, 3.326, 8.623], [8.539, 0.787, 9.023], [5.422, 7.166, 9.71], [5.972, 8.356, 8.824], [3.092, 10.142, 5.212], [4.138, 3.494, 8.472], [4.18, 2.647, 17.824], [0.224, 7.904, 19.765], [0.273, 9.655, 21.72], [8.244, 2.395, 14.563], [1.638, 9.654, 20.245], [3.891, 10.078, 10.951], [4.019, 8.445, 15.67], [6.887, 2.647, 20.263], [0.189, 7.756, 17.559], [5.476, 0.902, 19.775], [7.867, 2.421, 16.433], [6.692, 2.65, 18.152], [9.479, 4.398, 21.355], [1.077, 9.637, 17.998], [8.331, 9.651, 21.785], [0.506, 4.499, 17.649], [9.66, 5.82, 17.013], [7.999, 4.397, 19.976], [7.091, 4.402, 16.255], [6.887, 6.148, 20.263], [3.074, 9.652, 21.779], [8.333, 6.151, 21.785], [1.638, 2.653, 20.242], [8.85, 0.525, 17.026], [5.076, 7.899, 17.539], [4.348, 3.931, 15.669], [9.633, 2.97, 17.28], [6.89, 9.649, 20.258], [1.514, 2.71, 18.118], [6.456, 9.53, 18.064], [5.517, 2.647, 21.735], [5.472, 4.396, 19.777], [1.637, 6.154, 20.244], [2.753, 7.904, 19.961], [8.813, 8.152, 16.972], [8.002, 7.899, 19.971], [9.477, 7.9, 21.355], [5.51, 4.317, 17.607], [6.543, 6.185, 18.07], [5.473, 7.893, 19.776], [8.332, 2.647, 21.788], [9.479, 0.9, 21.354], [5.518, 6.145, 21.736], [2.46, 9.711, 16.174], [0.222, 4.402, 19.763], [5.072, 0.786, 17.677], [1.97, 4.577, 16.161], [8.575, 9.691, 14.561], [0.274, 2.653, 21.72], [2.766, 2.495, 16.264], [6.463, 0.881, 16.19], [4.22, 4.401, 21.357], [5.517, 9.649, 21.726], [4.907, 7.787, 13.879], [1.415, 6.238, 18.187], [2.756, 0.901, 19.959], [6.072, 9.432, 13.716], [4.221, 7.9, 21.357], [1.124, 8.105, 15.845], [6.435, 7.779, 15.935], [0.072, 1.118, 17.741], [2.752, 4.406, 19.961], [0.273, 6.151, 21.721], [7.564, 9.623, 16.282], [0.227, 0.907, 19.763], [4.222, 0.9, 21.355], [3.879, 9.561, 17.904], [1.308, 1.035, 16.284], [8.004, 0.9, 19.968], [7.918, 6.302, 16.124], [3.075, 2.652, 21.772], [3.075, 6.154, 21.776], [4.08, 2.726, 13.445], [6.031, 1.028, 10.835], [2.042, 7.418, 14.145], [10.423, 9.278, 14.54], [3.499, 6.18, 14.455], [9.07, 1.722, 10.286]]}, "structure_after_r2SCAN": {"cell_angstrom": [10.5, 10.5, 27.0], "elements": "O Si Si O O Si Si O O Si O O O O O O Si Si O O O O O Si O O O O O Si O O Si Si Si O O O O O Si O Si O O Si O Si O O O O O O Si Si Si O Si O Si O O O O O Si Si Si O O O O O O O Hf O O Hf Hf O Hf O Hf O O Hf O O O Hf O O Hf O Hf O O Hf O O O O Hf O O O Hf Hf O O O Hf O Hf O Hf O O O Hf O Hf O Hf O O O Hf O O Hf O O Hf O Hf O O O Hf O O Li Li Li Li O O", "tags": "011101101001001000001100111100000101100011010011010001100011010011011000122121121211212112122221111211222212211222212111211221121211122122112122111111", "positions_angstrom": [[3.617, 1.126, 7.345], [1.215, 1.033, 13.379], [8.606, 1.892, 12.998], [7.073, 0.393, 9.429], [2.63, 7.328, 5.519], [7.822, 6.883, 12.675], [3.292, 1.068, 11.212], [6.095, 4.151, 5.756], [1.335, 10.094, 14.169], [1.507, 3.139, 6.141], [9.418, 0.23, 5.972], [4.802, 7.677, 11.141], [2.141, 4.634, 5.902], [0.182, 6.115, 5.964], [6.48, 2.964, 10.07], [10.441, 2.784, 5.809], [6.279, 2.517, 5.946], [1.749, 6.162, 6.295], [7.219, 9.412, 6.824], [8.988, 1.961, 7.895], [8.209, 3.191, 12.118], [2.026, 2.273, 14.099], [2.459, 2.173, 5.245], [8.832, 9.543, 6.925], [8.516, 6.587, 14.15], [6.254, 6.582, 13.128], [8.739, 6.286, 11.445], [3.122, 8.374, 12.774], [9.32, 8.074, 6.529], [2.61, 7.685, 8.614], [4.846, 8.746, 6.286], [6.202, 2.205, 7.545], [6.778, 5.261, 6.746], [7.46, 9.719, 13.152], [9.443, 6.507, 6.9], [7.598, 0.674, 12.479], [3.412, 0.791, 15.93], [1.699, 2.822, 7.736], [9.465, 6.393, 8.532], [7.808, 2.2, 5.494], [3.038, 5.29, 15.611], [6.793, 6.338, 9.976], [3.26, 8.761, 6.062], [2.262, 8.207, 10.138], [5.09, 1.649, 5.229], [9.194, 1.832, 6.271], [2.809, 1.667, 9.803], [3.436, 8.62, 11.203], [9.324, 9.931, 8.424], [8.698, 4.348, 9.79], [3.969, 6.852, 8.928], [2.619, 8.9, 7.54], [6.53, 4.688, 8.246], [10.143, 1.405, 13.12], [8.103, 3.041, 10.494], [3.077, 2.262, 8.372], [6.088, 8.315, 7.192], [6.265, 6.781, 6.701], [8.428, 5.929, 9.84], [1.88, 0.777, 11.947], [3.602, 1.123, 5.714], [4.386, 1.906, 11.969], [8.343, 5.433, 6.402], [1.749, 6.509, 7.902], [7.871, 8.474, 12.238], [3.696, 5.969, 16.978], [5.746, 3.326, 8.623], [8.526, 0.782, 9.015], [5.411, 7.172, 9.706], [5.972, 8.356, 8.824], [3.092, 10.142, 5.212], [4.138, 3.494, 8.472], [3.762, 2.654, 17.664], [-0.248, 7.897, 19.596], [-0.2, 9.648, 21.55], [8.165, 2.316, 14.487], [1.166, 9.646, 20.075], [3.96, 10.099, 10.886], [3.674, 8.458, 15.571], [6.415, 2.64, 20.094], [-0.27, 7.74, 17.382], [5.004, 0.895, 19.605], [7.474, 2.408, 16.26], [6.259, 2.63, 17.988], [9.007, 4.391, 21.186], [0.638, 9.622, 17.859], [7.859, 9.644, 21.616], [0.086, 4.484, 17.475], [9.231, 5.799, 16.875], [7.526, 4.39, 19.807], [6.698, 4.382, 16.068], [6.415, 6.141, 20.094], [2.602, 9.645, 21.61], [7.861, 6.144, 21.616], [1.166, 2.646, 20.073], [8.386, 0.487, 16.885], [4.664, 7.886, 17.399], [3.955, 3.928, 15.509], [9.193, 2.95, 17.19], [6.418, 9.642, 20.089], [1.084, 2.7, 17.949], [6.046, 9.514, 17.831], [5.045, 2.64, 21.566], [4.999, 4.389, 19.607], [1.165, 6.147, 20.075], [2.281, 7.897, 19.791], [8.359, 8.123, 16.748], [7.529, 7.892, 19.802], [9.005, 7.893, 21.185], [5.11, 4.318, 17.427], [6.097, 6.156, 17.941], [5.001, 7.886, 19.607], [7.86, 2.64, 21.619], [9.007, 0.893, 21.184], [5.046, 6.138, 21.566], [2.079, 9.694, 16.106], [-0.251, 4.395, 19.594], [4.691, 0.798, 17.503], [1.568, 4.578, 15.978], [8.448, 9.717, 14.454], [-0.198, 2.646, 21.551], [2.352, 2.48, 16.119], [6.054, 0.911, 15.984], [3.748, 4.394, 21.188], [5.044, 9.642, 21.557], [4.742, 7.734, 13.848], [0.962, 6.224, 18.031], [2.283, 0.894, 19.789], [6.01, 9.425, 13.879], [3.748, 7.893, 21.188], [0.769, 8.069, 15.736], [6.008, 7.66, 15.765], [-0.384, 1.091, 17.553], [2.279, 4.398, 19.792], [-0.199, 6.144, 21.552], [7.114, 9.61, 15.982], [-0.246, 0.9, 19.594], [3.749, 0.893, 21.186], [3.465, 9.56, 17.808], [0.887, 1.013, 16.121], [7.532, 0.892, 19.799], [7.562, 6.278, 15.883], [2.602, 2.645, 21.602], [2.602, 6.147, 21.607], [3.837, 2.814, 13.405], [6.038, 1.016, 10.801], [1.89, 7.576, 14.002], [10.204, 9.151, 14.385], [3.236, 6.205, 14.326], [9.051, 1.734, 10.291]]}, "run_times": ["melt and quench of 2 cells with the learned potential PET-MAD, 64 runs (150 atoms): 2,123 to 4,184 s each on 4 vCPUs (AMD EPYC, Intel Xeon).", "r²SCAN relaxation, 127 runs (150 atoms): 63 to 584 s each on 16 vCPUs (AMD EPYC, Intel Xeon).", "HSE06 single point, 4 runs (150 atoms): 293 to 664 s each on 16 vCPUs (AMD EPYC)."]}